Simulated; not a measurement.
{"property": "hyperfine couplings of a paramagnetic defect, as ESR and ENDOR would see them", "host": "crystalline InGaZnO₄, with Ga and Zn ordered in rows", "formula": "InGaZnO4", "defect": "W on a site of In next to a vacancy of Zn", "symbol": "W_In–v_Zn", "charge": 2, "spin_S": "1/2", "lies_on": "site 1 of In's 2 kinds (6 O at a mean 2.19 Å in the crystal)", "method": "Every coupling is calculated by DFT, and not measured, in the plane-wave PAW program VASP 6.6.1 (a patched build), with the tensors as in Szász, Hornos, Marsman and Gali (Phys. Rev. B 88, 075202). Each is under its method's name: the screened hybrid HSE06; DD-PBE0, an unscreened hybrid with a share of 1/ε∞ = 0.247 of exact exchange (with ε∞ from r²SCAN in our DFT code); the meta-GGA r²SCAN; or the GGA PBEsol. With less exact exchange a trapped carrier tends to spread further. The cell has 168 sites, on r²SCAN's lattice from our DFT code, with the Γ point alone, a cutoff of 405 eV and the PAW files Ga_d_GW, In_d, O, W_sv_GW and Zn_GW. The starting structure and the spin came from an earlier search over sites, shapes and spins, in r²SCAN and HSE06 in our DFT code. HSE06 relaxed it at that spin, aiming at forces under 0.05 eV/Å. Each method was then made self-consistent at that one structure and spin, from HSE06's orbitals. The contact term includes VASP's perturbative term for the core's polarisation at O, which VASP finds with a GGA's potential in every method. It leaves out the frozen core's polarisation at Ga, In, W and Zn. The calculation is scalar-relativistic, with no spin–orbit coupling, and so has no g shift and no orbital term. It has no vibrations either. Nuclear spins, moments and abundances are from EasySpin's table, after Stone (IAEA INDC(NDS)-0658 and 0650). For Zn the quadrupole moment is from Stone's later table (INDC(NDS)-0833).", "lab_check": "For nuclei other than transition-metal guests' own, the method passed its check against 73 measured couplings of 45 centres: HSE06's median error in a coupling's size was 7%, with 65 within 30%. DD-PBE0's was 7%, r²SCAN's 10% and PBEsol's 19%. HSE06's median error in 16 measured quadrupole couplings' sizes was 8%, and 58 of 71 centres had the point group of their source's model. Signs weren't checked, and many of the measured values were read from abstracts or from others' tables. Another 8 measured centres have no finished calculation.", "known_error": "In tests in HSE06 on a few centres, the largest coupling of the atom with the most spin changed by up to 7% in a cell twice as large (5 centres, in SiC, AlN, Si₃N₄ and HfO₂), by up to 3% with a higher cutoff and finer grids (9 centres), and by under 1% when relaxed further (10). In the first two of those tests, weaker couplings changed by up to 11% and 6%. All of those were at the Γ point. For five more centres in smaller cells of InGaZnO₄, In₂O₃ and ZnO, three of them at a mean-value point, the higher cutoff and finer grids changed none by over 4%. In narrower gaps the spin reaches further, and the errors are larger: for Se⁺ in Si, in PBEsol, 512 sites on a mesh changed the nearest Si's coupling by about 20%, and a weaker one by over a factor of two. Each PAW file was tested on a few small radicals or free ions, against all-electron X2C in PySCF in the same functional, with the coupling's operator by our own code. Each isotope below has VASP's error in a for the worst test with s-like spin, and for the worst with pure p or d spin, whose a comes from polarisation alone, where there was such a test. Those errors are percentages of the all-electron HSE06 value, and a positive one lies on the side away from zero. With p or d spin, much of r²SCAN's and PBEsol's difference from HSE06 in a is this error in the core's treatment, so b and the atoms' spins compare the functionals more fairly. The field gradients weren't tested in that way. Quadrupole couplings of B, Zn, Ga, Ge and In may be somewhat off. Searching 61 defects again, with three times the random moves, found a lower state at 7 of their 183 stable charges (4%).", "definitions": "Couplings are for H = S·A·I, with the state's whole spin S, and include the sign of the isotope's magnetic moment. The isotropic part a is the contact term. The axial part b is half of the dipolar principal value of largest size, so an axial tensor has a + 2b along its axis and a − b across it. At g = 2, 28.0 MHz splits a line by 1 mT. Vzz is the electric field gradient's principal value of largest size, and η is |Vxx − Vyy|/|Vzz|. In the methods other than HSE06, b and Vzz are from the principal values whose axes lie nearest to HSE06's. An atom's spin is the net spin, in electrons, of all the space that is nearer to it than to any other atom, so a vacancy's is shared among its neighbours. The parts by angular momentum are those within its PAW sphere, which misses much of a diffuse orbital and can take in some of a neighbour's. Places are in Å from the defect's middle. They and the axes are in the Cartesian frame of the primitive cell below. A small v is a vacancy.", "notes": ["Its relaxation ended with a force of 0.07 eV/Å.", "No a is given in r²SCAN for W. In the other methods it may be well off too, through the PAW file. "], "structure_in_HSE06": {"in_words": "One W lies 0.56 Å from a 6-fold site of In, with 7 O at 1.80 to 2.38 Å. A 5-fold site of Zn is empty, 3.11 Å from the W.", "atoms_as_element_x_y_z_spin": ["W 0.03 0.97 -1.21 0.00", "O -0.06 -0.79 -0.82 0.01", "O -1.64 1.76 -0.83 0.00", "O 1.69 1.85 -0.75 0.00", "O 0.06 1.20 0.78 0.00", "O 1.76 -1.89 1.43 0.87", "O 0.01 2.57 -2.57 0.00", "O -1.83 -2.01 1.53 0.00", "O 1.43 0.14 -2.60 0.00", "O -1.54 0.05 -2.76 0.00", "O 0.10 -0.89 3.62 0.00"]}, "spin_on_all_atoms_by_element": {"HSE06": {"Ga": -0.02, "In": 0.0, "O": 1.01, "W": 0.0, "Zn": 0.0}, "DD-PBE0": {"Ga": -0.01, "In": 0.0, "O": 1.01, "W": 0.0, "Zn": 0.0}, "r²SCAN": {"Ga": -0.02, "In": 0.0, "O": 1.0, "W": 0.0, "Zn": 0.02}, "PBEsol": {"Ga": -0.01, "In": 0.0, "O": 0.97, "W": 0.0, "Zn": 0.05}}, "isotopes": {"¹⁸³W": {"I": "1/2", "γ/2π_MHz/T": 1.796, "natural_abundance_percent": 14.31, "tests_on_radicals": {"with pure d spin": {"all_electron_a_in_HSE06_MHz": -355, "VASP's_error_percent": {"HSE06": 28, "r²SCAN": 46, "PBEsol": 16}}}}, "¹⁷O": {"I": "5/2", "γ/2π_MHz/T": -5.774, "Q_barn": -0.0256, "natural_abundance_percent": 0.038, "tests_on_radicals": {"with s-like spin": {"all_electron_a_in_HSE06_MHz": -275, "VASP's_error_percent": {"HSE06": 3, "r²SCAN": 15, "PBEsol": 6}}, "with pure p spin": {"all_electron_a_in_HSE06_MHz": -58.8, "VASP's_error_percent": {"HSE06": 5, "r²SCAN": 69, "PBEsol": 19}}, "VASP's_error_in_b_in_HSE06_percent": 2}}, "⁶⁹Ga": {"I": "3/2", "γ/2π_MHz/T": 10.248, "Q_barn": 0.171, "natural_abundance_percent": 60.108, "tests_on_radicals": {"with s-like spin": {"all_electron_a_in_HSE06_MHz": 1783, "VASP's_error_percent": {"HSE06": -1, "r²SCAN": -3, "PBEsol": 0}}, "with pure p spin": {"all_electron_a_in_HSE06_MHz": -310, "VASP's_error_percent": {"HSE06": 22, "r²SCAN": 31, "PBEsol": 5}}, "VASP's_error_in_b_in_HSE06_percent": -2}}, "⁶⁷Zn": {"I": "5/2", "γ/2π_MHz/T": 2.669, "Q_barn": 0.122, "natural_abundance_percent": 4.1, "tests_on_radicals": {"with s-like spin": {"all_electron_a_in_HSE06_MHz": 577, "VASP's_error_percent": {"HSE06": -2, "r²SCAN": -1, "PBEsol": 0}}, "VASP's_error_in_b_in_HSE06_percent": 3}}, "¹¹⁵In": {"I": "9/2", "γ/2π_MHz/T": 9.386, "Q_barn": 0.77, "natural_abundance_percent": 95.71, "tests_on_radicals": {"with s-like spin": {"all_electron_a_in_HSE06_MHz": 3007, "VASP's_error_percent": {"HSE06": -3, "r²SCAN": 0, "PBEsol": 1}}, "with pure p spin": {"all_electron_a_in_HSE06_MHz": -489, "VASP's_error_percent": {"HSE06": -3, "r²SCAN": 2, "PBEsol": -2}}, "VASP's_error_in_b_in_HSE06_percent": 0}}}, "about_the_shells": "No symmetry was imposed on the runs. The approximate point group has those of the crystal's operations that keep the nearby atoms within 0.07 Å (0.2 Å in a flexible network, if its bonds match), and the main spins and their couplings within 15%, in HSE06 or on a mesh if one was run. Spins and tensors are averaged over it, since the supercell and its k-point often have less symmetry than the defect. Where they split like nuclei by more than that, the group found is too low. A shell is the nuclei of one element that lie about as far from the defect's middle and whose principal values match within about 5% of the largest, by symmetry or by chance. Its values are their mean, and its place, neighbours and axis are those of one of them. Only the defect's own atoms, those with the most spin and the most strongly coupled are given, and none that lies nearly as close to the defect's image in the next cell. The values are for one frozen structure, whose spin can be gathered on fewer atoms than ESR finds. A real centre that hops or tunnels between like distortions shows their average, and one on another of the host's sites may differ.", "approximate_point_group": "C1", "shells": [{"nucleus": "¹⁸³W", "count": 1, "role": "the defect's own", "place_Å": "0.03 0.97 -1.21", "from_the_nearest_atom_with_the_most_spin_Å": 4.26, "neighbours": "7 O at 1.80 to 2.38 Å", "spin_on_each_atom": {"HSE06": 0.0, "DD-PBE0": 0.0, "r²SCAN": 0.0, "PBEsol": 0.0}, "isotropic_a_MHz": {"HSE06": -0.09, "DD-PBE0": -0.08, "PBEsol": -0.09}, "axial_b_MHz": {"HSE06": -0.05, "DD-PBE0": -0.05, "r²SCAN": -0.04, "PBEsol": -0.04}, "principal_values_in_HSE06_MHz": [-0.18, -0.06, -0.02]}, {"nucleus": "¹⁷O", "count": 1, "role": "the one with the most spin in HSE06", "place_Å": "1.76 -1.89 1.43", "neighbours": "1 Ga at 1.87 Å and 1 Zn at 2.00 Å", "spin_on_each_atom": {"HSE06": 0.866, "DD-PBE0": 0.866, "r²SCAN": 0.792, "PBEsol": 0.602}, "spin_in_its_sphere_in_HSE06": {"s": 0.012, "p": 0.693}, "isotropic_a_MHz": {"HSE06": -45.3, "DD-PBE0": -45.1, "r²SCAN": -94.8, "PBEsol": -21.6}, "core's_part_of_a_in_HSE06_MHz": 110, "axial_b_MHz": {"HSE06": -128, "DD-PBE0": -129, "r²SCAN": -119, "PBEsol": -88.3}, "principal_values_in_HSE06_MHz": [-302, 83.8, 82.4], "axis_of_b_in_HSE06": "0.33 -0.09 0.94", "quadrupole_coupling_eQVzz/h_MHz": {"HSE06": -14.2, "DD-PBE0": -14.3, "r²SCAN": -12.7, "PBEsol": -8.71}, "η_in_HSE06": 0.42}, {"nucleus": "⁶⁹Ga", "count": 1, "place_Å": "3.35 -0.91 1.21", "from_the_nearest_atom_with_the_most_spin_Å": 1.87, "neighbours": "5 O at 1.87 to 2.18 Å", "spin_on_each_atom": {"HSE06": -0.011, "DD-PBE0": -0.011, "r²SCAN": -0.011, "PBEsol": -0.008}, "spin_in_its_sphere_in_HSE06": {"s": -0.006, "p": -0.011, "d": 0.001}, "isotropic_a_MHz": {"HSE06": -102, "DD-PBE0": -101, "r²SCAN": -102, "PBEsol": -90.0}, "axial_b_MHz": {"HSE06": -0.72, "DD-PBE0": -0.71, "r²SCAN": -0.97, "PBEsol": -0.47}, "principal_values_in_HSE06_MHz": [-104, -102, -101], "quadrupole_coupling_eQVzz/h_MHz": {"HSE06": -12.0, "DD-PBE0": -12.0, "r²SCAN": -11.0, "PBEsol": -9.56}, "η_in_HSE06": 0.52}, {"nucleus": "⁶⁹Ga", "count": 1, "place_Å": "1.62 -1.88 3.97", "from_the_nearest_atom_with_the_most_spin_Å": 2.54, "neighbours": "4 O at 1.85 to 1.88 Å", "spin_on_each_atom": {"HSE06": -0.004, "DD-PBE0": -0.004, "r²SCAN": -0.005, "PBEsol": -0.003}, "spin_in_its_sphere_in_HSE06": {"s": -0.003, "p": -0.005, "d": 0.001}, "isotropic_a_MHz": {"HSE06": -49.2, "DD-PBE0": -48.9, "r²SCAN": -51.9, "PBEsol": -35.9}, "axial_b_MHz": {"HSE06": 0.76, "DD-PBE0": 0.76, "r²SCAN": 0.65, "PBEsol": 0.52}, "principal_values_in_HSE06_MHz": [-50.7, -49.2, -47.7], "quadrupole_coupling_eQVzz/h_MHz": {"HSE06": 13.8, "DD-PBE0": 13.8, "r²SCAN": 13.4, "PBEsol": 12.9}, "η_in_HSE06": 0.77}, {"nucleus": "¹⁷O", "count": 1, "place_Å": "3.16 -1.02 3.38", "from_the_nearest_atom_with_the_most_spin_Å": 2.55, "neighbours": "2 Ga at 1.86 to 2.18 Å and 2 Zn at 2.01 to 2.02 Å", "spin_on_each_atom": {"HSE06": 0.081, "DD-PBE0": 0.081, "r²SCAN": 0.102, "PBEsol": 0.109}, "spin_in_its_sphere_in_HSE06": {"s": 0.003, "p": 0.074}, "isotropic_a_MHz": {"HSE06": -15.1, "DD-PBE0": -15.0, "r²SCAN": -17.1, "PBEsol": -5.74}, "core's_part_of_a_in_HSE06_MHz": 12.3, "axial_b_MHz": {"HSE06": -14.7, "DD-PBE0": -14.6, "r²SCAN": -18.0, "PBEsol": -18.0}, "principal_values_in_HSE06_MHz": [-44.5, -0.49, -0.29], "axis_of_b_in_HSE06": "0.53 0.38 0.75", "quadrupole_coupling_eQVzz/h_MHz": {"HSE06": -2.74, "DD-PBE0": -2.74, "r²SCAN": -2.67, "PBEsol": -2.54}, "η_in_HSE06": 0.26}, {"nucleus": "⁶⁷Zn", "count": 1, "place_Å": "1.62 -3.86 1.22", "from_the_nearest_atom_with_the_most_spin_Å": 2.0, "neighbours": "4 O at 1.97 to 2.00 Å", "spin_on_each_atom": {"HSE06": 0.0, "DD-PBE0": 0.0, "r²SCAN": 0.004, "PBEsol": 0.013}, "spin_in_its_sphere_in_HSE06": {"s": -0.004, "p": -0.006, "d": 0.008}, "isotropic_a_MHz": {"HSE06": -15.8, "DD-PBE0": -15.7, "r²SCAN": -17.0, "PBEsol": -16.3}, "axial_b_MHz": {"HSE06": -0.94, "DD-PBE0": -0.95, "r²SCAN": -1.48, "PBEsol": -2.26}, "principal_values_in_HSE06_MHz": [-17.7, -15.0, -14.7], "axis_of_b_in_HSE06": "0.90 0.14 -0.42", "quadrupole_coupling_eQVzz/h_MHz": {"HSE06": 8.51, "DD-PBE0": 8.53, "r²SCAN": 8.4, "PBEsol": 7.66}, "η_in_HSE06": 0.58}, {"nucleus": "¹¹⁵In", "count": 1, "place_Å": "1.64 -1.92 -1.84", "from_the_nearest_atom_with_the_most_spin_Å": 3.27, "neighbours": "6 O at 2.13 to 2.29 Å", "spin_on_each_atom": {"HSE06": -0.001, "DD-PBE0": -0.001, "r²SCAN": -0.002, "PBEsol": -0.001}, "spin_in_its_sphere_in_HSE06": {"s": -0.001, "p": -0.001}, "isotropic_a_MHz": {"HSE06": -12.1, "DD-PBE0": -11.8, "r²SCAN": -11.8, "PBEsol": -14.7}, "axial_b_MHz": {"HSE06": -0.17, "DD-PBE0": -0.17, "r²SCAN": -0.26, "PBEsol": -0.2}, "principal_values_in_HSE06_MHz": [-12.4, -12.1, -11.7], "quadrupole_coupling_eQVzz/h_MHz": {"HSE06": 197, "DD-PBE0": 197, "r²SCAN": 188, "PBEsol": 194}, "η_in_HSE06": 0.2}, {"nucleus": "¹⁷O", "count": 1, "place_Å": "1.60 -3.79 -0.77", "from_the_nearest_atom_with_the_most_spin_Å": 2.92, "neighbours": "1 Zn at 1.99 Å and 3 In at 2.16 to 2.18 Å", "spin_on_each_atom": {"HSE06": 0.016, "DD-PBE0": 0.016, "r²SCAN": 0.028, "PBEsol": 0.051}, "spin_in_its_sphere_in_HSE06": {"p": 0.015}, "isotropic_a_MHz": {"HSE06": -2.54, "DD-PBE0": -2.49, "r²SCAN": -4.4, "PBEsol": -3.86}, "core's_part_of_a_in_HSE06_MHz": 2.53, "axial_b_MHz": {"HSE06": -3.3, "DD-PBE0": -3.26, "r²SCAN": -5.27, "PBEsol": -8.53}, "principal_values_in_HSE06_MHz": [-9.14, 0.82, 0.71], "axis_of_b_in_HSE06": "-0.02 0.67 0.75", "quadrupole_coupling_eQVzz/h_MHz": {"HSE06": -0.7, "DD-PBE0": -0.7, "r²SCAN": -0.65, "PBEsol": -0.04}, "η_in_HSE06": 0.64}], "agreement_between_methods": {"about": "Each is against HSE06. The overlap is 1 − Σ|s − s′|/Σ(|s| + |s′|) over all atoms, and is 1 where their spins are the same. The counts and the mean are over the shells above that have a principal value of 5 MHz or more in HSE06, and the mean is of the changes' sizes, in the principal value whose axis lies nearest to that of HSE06's largest. DD-PBE0 has nearly HSE06's share of exact exchange in this host, so their agreement is little test.", "DD-PBE0": {"overlap_of_the_atoms'_spins": 1.0, "shells_with_the_same_sign_of_a": "7 of 7", "same_strongest_shell": true, "mean_change_in_the_largest_principal_value_percent": 1}, "r²SCAN": {"overlap_of_the_atoms'_spins": 0.93, "shells_with_the_same_sign_of_a": "7 of 7", "same_strongest_shell": true, "mean_change_in_the_largest_principal_value_percent": 16}, "PBEsol": {"overlap_of_the_atoms'_spins": 0.73, "shells_with_the_same_sign_of_a": "7 of 7", "same_strongest_shell": true, "mean_change_in_the_largest_principal_value_percent": 35}}, "host_crystal": {"space_group": "P2/m", "primitive_cell_Å": ["6.6346 0.0248 0.0275", "-1.6479 2.8543 0.0000", "1.6985 0.9806 8.6074"], "supercell_matrix": [[-2, -3, 1], [0, 3, -1], [-1, -3, -1]], "nearest_image_Å": 13.2}, "run_times": ["a rough start in PBEsol or PBEsol+U, an HSE06 relaxation, and the couplings in HSE06 and then in the three other methods, in VASP (167 atoms): 11,041 s on 32 vCPUs (AMD EPYC)."]}